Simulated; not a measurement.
{"formula": "Ba2ScSbO6", "space_group": "Fm-3m", "property": "point defect", "of": {"defect": "Ba on Sc's site"}, "method": {"name": "r²SCAN supercell at one k-point, searched from several starting structures in PBEsol, relaxed in VASP, given its energies by single points in our DFT code, corrected for its size, and set against HSE06's band edges", "program": "VASP 6.6.1 for the supercells' structures, with our DFT code for their energies, our DFT code for the band edges and the permittivity, and pydefect 0.10.1 for the correction", "known_error": "This sort of defect wasn't checked systematically, but donors' levels deeper than 0.1 eV were 0.4 eV from measured ones on average, and anion vacancies' 0.6 eV, and localised holes were up to 0.8 eV too deep; formation energies were 0.5 eV off for Schottky and Frenkel pairs, nearly all in halides, and a like calculation of neutral oxygen vacancies was 0.8 eV off. All those tests but the oxygen vacancies' had VASP's energies for the supercells, and not our DFT code's. The cells weren't relaxed again in our DFT code, which would usually change the energies only slightly. A capture's relaxation and emission peak are more sensitive to that."}, "notes": ["Charges from +1 to −1 were calculated, in a supercell of 60 atoms whose images lie 10.1 Å apart. There, at one mean-value k-point, away from Γ, VASP relaxed ten defect structures with PBEsol, and then, with r²SCAN, the best at each charge that the defect held. A relaxation stops, often at its first step in the second functional, once it is predicted to gain under 4 meV more in the first or 8 meV in the second, and that gain is counted. One that runs out of steps may have up to 50 meV left. The size correction (after Kumagai and Oba) uses a static permittivity of 20.", "The remaining notes are on the crystal's structure and ground state.", "The gap in r²SCAN is typically 20 to 30% too narrow, by our tests."], "caution": "Some of these results are doubtful; see the notes after them.", "values": {"host_band_gap_eV": 5.34, "stable_charges": [0, -1], "further_charges_may_be_stable": true, "transition_levels": [{"charges": "0/-1", "above_valence_band_eV": 0.89, "below_conduction_band_eV": 4.45, "kind": "hole localised at the defect"}], "formation_energy_with_fermi_level_at_valence_band_top_eV": {"+1": null, "0": 3.31, "-1": 4.2}, "formation_energy_with_fermi_level_in_mid_gap_eV": 1.53, "growth_for_these_energies": {"favours_the_defect": "most", "chemical_potentials_from_elements_at_0_K_eV": {"Ba": -4.42, "Sc": -9.12}, "in_equilibrium_with": ["O₂ gas at 1000 K and 1 bar", "solid BaO from the Materials Project", "solid Ba₅Sb₂O₁₀ (structure by analogy)"]}, "opposite_growth": {"chemical_potentials_from_elements_at_0_K_eV": {"Ba": -4.68, "Sc": -6.13}, "in_equilibrium_with": ["solid Sc₂O₃ from the Materials Project", "solid Sb₂O₃ from the Materials Project"], "adds_to_formation_energy_eV": 3.25}, "unpaired_electrons": {"0": 1, "-1": 0}, "capture_of_a_carrier": {"charge_before": 0, "captures": "electron", "zero_phonon_line_eV": 4.45, "relaxation_energy_eV": 1.56, "mean_phonon_energy_meV": 53, "huang_rhys_factor": 29.5, "classical_barrier_to_nonradiative_capture_eV": 1.34, "emission_peak_if_radiative_eV": 2.89, "emission_width_at_300_K_eV": 0.77}}, "structure": {"cell": {"a": 8.221}, "sites": [["Ba", "8c", 0.25, 0.25, 0.25], ["Sc", "4a", 0, 0, 0], ["Sb", "4b", 0.5, 0.5, 0.5], ["O", "24e", 0.257, 0, 0]], "relaxed_in": "r²SCAN", "starting_structure": "a calculated one from the Materials Cloud three-dimensional crystals database, as copied in the data set Massive Atomic Diversity"}, "ground_state": {"method": "r²SCAN", "program": "our DFT code", "energy_above_hull_meV_per_atom": 0, "magnetic_order": "none"}, "notes_on_the_results": {"notes": ["Aligned by the mean electrostatic potential, HSE06's valence-band top lies 0.79 eV below r²SCAN's, and its conduction-band bottom 0.46 eV above r²SCAN's, whose gap is 4.09 eV with the supercell's settings. These values leave out spin–orbit coupling, which hardly changes the ground state's gap. Unless it is said below, a deep level stays put while those edges move, so its depth changes by that edge's shift.", "The formation energies and levels are from single points in our DFT code with r²SCAN, at the same k-point, on the structures that VASP relaxed: the perfect cell's and the defect's at charges of +1, 0 and −1, and also as the trapped hole distorts it. The elements' energies are our DFT code's too, as the chemical potentials are. The structures, the spins, the orbitals that decide which states count and the relaxation that follows a capture are VASP's. So are r²SCAN's own gap and band edges above, and the energy by which the perfect crystal traps a carrier, which therefore compares only roughly with the energies here.", "At the level (0/−1) the hole is localised on a pair of O that were 2.72 Å apart. Its energy is taken from the orbital that it empties, in the distorted cell with that orbital filled, since r²SCAN would spread it out, and moves with the valence-band top from r²SCAN to HSE06. It isn't known whether the defect can turn positive, since no starting structure put a second hole into the first one's distortion.", "At a charge of −1, it has 6 O at 2.35 Å, where Sc had 6 O at 2.11 Å. At a charge of 0 the defect has the localised hole. It is shared by two O, which close from 2.72 to 2.24 Å and hold 44% and 40% of its orbital.", "At a charge of +1 it or the atoms near it can rearrange, but the best such structure that was found didn't come out stable: it has 6 O at 2.31 to 2.64 Å, where Sc had 6 O at 2.11 Å, and lies 0.5 Å off the site, and one O atom has moved 2.1 Å off its site, and two O have formed a bond of 1.52 Å.", "At a charge of 0 the defect can capture an electron from the conduction-band bottom, which frees 4.45 eV. The atoms then move, by 5.3 amu^½ Å in mass-weighted distance, and give 1.56 eV to phonons, so the emission peaks at 2.89 eV. Of that relaxation, 0.34 eV is the correction for the cell's size, mostly for the ions' polarisation beyond it. The motion and its forces are only those within the cell. By the forces that set off that motion, the phonons' mean energy is 53 meV, and so the Huang–Rhys factor is 30. That makes the band 0.68 eV wide at half its height in the cold, and 0.77 eV at 300 K. The two states' parabolas cross 1.3 eV up, which is the classical barrier to capture without light. Any error in HSE06's gap passes into these energies. Stiff modes rule the phonons' mean energy, so the Huang–Rhys factor is a lower bound. The electron is taken from its band's edge, though by this method it first traps itself in this crystal, by 0.63 eV, which would lower the zero-phonon line by as much. In our tests in GaN, this method's emission peaks were 0.15 to 0.9 eV too low.", "By this method a hole also traps itself in the perfect crystal, by 0.27 eV, so no more than the rest of its depth binds it to the defect.", "O₂ is taken as no richer than at 1000 K and 1 bar, and all else is at 0 K. With the Fermi level less than 1.14 eV below the conduction-band bottom its energy is below zero, so it would form until it had pushed the Fermi level back.", "Only the nearest neighbours are listed, so longer bonds may be left out. HSE06 often makes so wide a gap too narrow, by a few tenths of an eV or, in the widest, by over 2 eV, so levels may lie further from one edge or both than is given, and one just inside the true gap may be missed. The edges' error also passes into the formation energies of charged states, and of those with a shallow or localised carrier.", "With two or more holes, this defect may have a lower structure than the search found, since two O atoms can then bond, and not every pair was tried. So the values that this is likeliest to change aren't given, and the others are for the structures that were found."]}, "run_times": {"this_property": ["Our DFT code, HSE06 single point (10 atoms, 4×4×4 k-mesh): 12 s on 16 vCPUs (Intel Xeon).", "Our DFT code, r²SCAN single point with band energies (10 atoms, 5×5×5 k-mesh, bands at 4 k-points): 8 s on 4 vCPUs (Intel Xeon).", "Our DFT code, r²SCAN DFPT Γ-point phonons, permittivity and Born charges with their ground state (10 atoms, 4×4×4 k-mesh, further k-points of its own for the field's response): 37 s on 4 vCPUs (AMD EPYC).", "pydefect, finite-size charge corrections, 13 runs: 2 to 3 s each on 4 vCPUs, summing to 27 s.", "Our DFT code, r²SCAN single point, 5 runs (60 atoms, 1 k-point): from 22 s (charged cell) to 75 s (spin-polarised) on 4 vCPUs (Intel Xeon), summing to 3.5 min.", "Our DFT code, r²SCAN single point with band energies (10 atoms, 5×5×5 k-mesh, bands at 16 k-points): 16 s on 4 vCPUs (Intel Xeon).", "Its runs, timed or not, include those on the perfect crystal, and any on an element, but not those behind its hull of competing phases."]}}